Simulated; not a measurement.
{"formula": "Ca3Au2Al7", "space_group": "R-3m", "property": "electric field gradients and quadrupole couplings", "method": {"name": "r²SCAN", "program": "dft", "known_error": "These runs use's own PAW data, which differ from the ground state's."}, "notes": ["The gradients are for atoms at rest. Vzz is the tensor's principal value of largest size. A coupling is the size of eQVzz/h, for the isotope's tabulated quadrupole moment Q (Stone, IAEA, INDC(NDS)-0833, 2021). A site's number counts its element's sites in the structure's order.", "Spin–orbit coupling is left out, which can move the gradients at and beside Au. In our tests it moved some heavy elements' by next to nothing, and Bi's in Bi₂Se₃ by over half."], "structure": {"cell": {"a": 5.617, "c": 26.431}, "sites": [["Ca", "3a", 0, 0, 0], ["Ca", "6c", 0, 0, 0.1438], ["Au", "6c", 0, 0, 0.3359], ["Al", "3b", 0, 0, 0.5], ["Al", "18h", 0.1635, 0.8365, 0.2526]], "relaxed_in": "r²SCAN", "starting_structure": "a calculated one from the Alexandria database"}, "values": {"sites": {"Ca1": {"Vzz_1e21_V_per_m2": 1.9, "asymmetry": 0.0, "isotope": "43Ca", "quadrupole_coupling_size_MHz": 1.87, "highest_NQR_line_MHz": 0.402}, "Ca2": {"Vzz_1e21_V_per_m2": -0.29, "asymmetry": 0.0, "isotope": "43Ca", "quadrupole_coupling_size_MHz": 0.285, "highest_NQR_line_MHz": 0.061}, "Au": {"Vzz_1e21_V_per_m2": -15.8, "asymmetry": 0.0, "Vzz_axis": "along c", "isotope": "197Au", "quadrupole_coupling_size_MHz": 209, "highest_NQR_line_MHz": 105}, "Al1": {"Vzz_1e21_V_per_m2": 0.12, "asymmetry": 0.0, "isotope": "27Al", "quadrupole_coupling_size_MHz": 0.418, "highest_NQR_line_MHz": 0.125}, "Al2": {"Vzz_1e21_V_per_m2": -0.88, "asymmetry": 0.69, "isotope": "27Al", "quadrupole_coupling_size_MHz": 3.12, "highest_NQR_line_MHz": 0.869}}}, "ground_state": {"method": "r²SCAN", "program": "dft", "energy_above_hull_meV_per_atom": 41, "magnetic_order": "none"}, "notes_on_the_results": {"notes": ["By Löwdin's projections in the DFT code, Au's d orbitals hold 9.60 electrons, and dxy + dx²−y² − (dxz + dyz)/2 − dz² is +0.09, with z along the axis of Vzz. These counts move charge from anions to cations, so they compare only between sites with like neighbours, and to about 0.03 electron. A positive imbalance makes Vzz more positive, but uneven p orbitals, which aren't counted, often outweigh it.", "The gradient at Au is less sure than the known error says. Those of linear gold(I) were 11 to 38% too small, and those of square-planar gold(III) up to 1.9 mm/s off, most of all where the measured one is near zero.", "At Ca1, Ca2, Al1 and Al2, a coarser mesh of k-points may change the gradient by up to a quarter, or by 0.04 × 10²¹ V/m² where it is small."]}, "run_times": {"this_property": ["r²SCAN single point with electric field gradients (12 atoms, 864 k-points): 45 s on 4 vCPUs (Intel Xeon).", "r²SCAN single point with electric field gradients on a coarser k-mesh as a check (12 atoms, 392 k-points): 26 s on 4 vCPUs (Intel Xeon).", "r²SCAN single point (12 atoms, 392 k-points): 16 s on 4 vCPUs (AMD EPYC).", "Together these used 5.8 vCPU-minutes."]}}